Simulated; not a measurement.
{"formula": "Bi14WO24", "space_group": "I4/m", "property": "Bader charges", "method": {"name": "r²SCAN, with Bader's analysis of the density", "program": "our DFT code", "known_error": "In our tests on over 100 crystals, our DFT code's and VASP's mean charges of an element differed by 0.01 e in the median, and by about 0.3 e at most, in perchlorates, where our DFT code's match a calculation with all the electrons."}, "notes": ["Sites are numbered by element in the order of the structure's list, and are given only where an element's atoms differ by 0.05 e or more.", "A range is over the atoms of one site, which the magnetic order or its distortion makes unlike.", "A Bader charge is not an oxidation state: in a salt it's usually smaller, and in an alloy it also counts how the atoms share the space.", "Our own script averages the atoms' charges, and gives any maximum of the density on a bond between two like atoms of a non-metal or metalloid to those atoms.", "Electrons between the atoms, as in an electride, count as an atom's unless the density has a maximum there.", "The values leave out spin–orbit coupling.", "The remaining notes are on the crystal's structure and ground state.", "Without a U, r²SCAN can turn an insulating oxide or halide with moments into a metal.", "r²SCAN can give a metal moments that are too large, or that the real one lacks, and can choose the wrong order."], "caution": "The crystal's structure or ground state is in some doubt; see the notes after the results.", "structure": {"cell": {"a": 8.646, "c": 17.071}, "sites": [["Bi", "4e", 0, 0, 0.3437], ["Bi", "8h", 0.2033, 0.436, 0], ["Bi", "16i", 0.1092, 0.705, 0.1675], ["W", "2a", 0, 0, 0], ["O", "8g", 0, 0.5, 0.1184], ["O", "8h", 0.0527, 0.2082, 0], ["O", "16i", 0.0795, 0.2549, 0.2544], ["O", "16i", 0.1368, 0.1771, 0.4182]], "relaxed_in": "r²SCAN", "starting_structure": "a calculated one from the Materials Project"}, "values": {"mean_charges_e": {"Bi": 1.93, "W": 2.49, "O": -1.23}, "charges_of_unlike_sites_e": {"Bi1": 1.98, "Bi2": {"from": 1.97, "to": 2.04}, "Bi3": 1.89, "O1": -1.23, "O2": -1.18, "O3": -1.25, "O4": -1.24}, "mean_basin_volumes_Å3": {"Bi": 19.4, "W": 16.6, "O": 14.6}}, "ground_state": {"method": "r²SCAN", "program": "our DFT code", "energy_above_hull_meV_per_atom": 121, "magnetic_order": "ferrimagnetic", "kind_of_order_is_decided_in_this_method": false}, "notes_on_the_results": {"notes": ["The remaining notes are on the crystal's structure and ground state.", "Another structure of this formula, one from the Materials Project in space group P1, lies 116 meV per atom below the crystal.", "The magnetic order is undecided, since the lowest states are too close to rank with confidence.", "A distortion to a lower symmetry strains the crystal by up to 0.5% and shifts atoms by up to 0.05 Å, which is averaged out in the structure that is given.", "The ground state's Fermi level lies about 0.1 eV below a gap of about 0.9 eV, with 1 hole between them for every 39 atoms."]}, "run_times": {"this_property": ["Our DFT code, r²SCAN single point with Bader charges (39 atoms, 128 k-points, spin-polarised): 2.5 min on 16 vCPUs (AMD EPYC)."]}}